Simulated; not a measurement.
{"formula": "YPdBi", "space_group": "F-43m", "property": "point defect", "of": {"defect": "Te on Bi's site"}, "method": {"name": "r²SCAN supercell at one k-point, searched from several starting structures in PBEsol, corrected for its size, and set against HSE06's band edges", "program": "VASP 6.6.1, with our DFT code for the band edges and the permittivity, and pydefect 0.10.1 for the correction", "known_error": "Twenty donors' levels were 0.15 eV from measured ones on average, but the seven deeper than 0.1 eV were 0.4 off and the worst 1.4; formation energies were 0.5 eV off for Schottky and Frenkel pairs, nearly all in halides, and a like calculation of neutral oxygen vacancies was 0.8 eV off."}, "notes": ["Charges from +1 to −1 were calculated, in a supercell of 48 atoms whose images lie 11.6 Å apart. There, at one mean-value k-point, away from Γ, VASP relaxed eight defect structures with PBEsol, and then, with r²SCAN, the best at each charge that the defect held. A relaxation stops, often at its first step in the second functional, once it is predicted to gain under 4 meV more in the first or 8 meV in the second, and that gain is counted. One that runs out of steps may have up to 50 meV left. The size correction (after Kumagai and Oba) uses a static permittivity of 19.9, from our DFT code's perturbation theory with r²SCAN. That functional gives this crystal a direct gap of only 0.18 eV, so the permittivity is a rough one, from a coarse k-mesh that avoids the points of high symmetry.", "Only the nearest neighbours are listed, so longer bonds may be left out.", "The remaining notes are on the crystal's structure and ground state.", "The ground state's two gaps alone don't show whether spin–orbit coupling has inverted the bands.", "Without spin–orbit coupling, the gap in r²SCAN of a compound of Pb, Bi or Po can be far wider than the real one, as it is in PbTe and Bi₂Te₃.", "With spin–orbit coupling a gap in r²SCAN is usually too narrow, unless the bands are inverted, so it needn't be nearer the real one than the gap without."], "caution": "Some of these results are doubtful; see the notes after them.", "values": {"host_band_gap_eV": 0.3, "stable_charges": [1, 0], "transition_levels": [{"charges": "+1/0", "above_valence_band_eV": 0.28, "below_conduction_band_eV": 0.02, "kind": "shallow donor"}], "formation_energy_with_fermi_level_at_valence_band_top_eV": {"+1": 0.46, "0": 0.75}, "formation_energy_with_fermi_level_in_mid_gap_eV": 0.61, "growth_for_these_energies": {"favours_the_defect": "most", "chemical_potentials_from_elements_at_0_K_eV": {"Te": -1.12, "Bi": -0.27}, "in_equilibrium_with": ["solid YPd₃ from the Materials Project", "solid Y₂Te₃ from the Materials Project"]}}, "structure": {"cell": {"a": 6.686}, "sites": [["Y", "4a", 0, 0, 0], ["Pd", "4c", 0.25, 0.25, 0.25], ["Bi", "4b", 0.5, 0.5, 0.5]], "relaxed_in": "r²SCAN", "starting_structure": "a calculated one from the Materials Project"}, "ground_state": {"method": "r²SCAN", "program": "our DFT code", "energy_above_hull_meV_per_atom": 0, "magnetic_order": "none"}, "notes_on_the_results": {"notes": ["Aligned by the mean electrostatic potential, HSE06's valence-band top lies 0.10 eV below r²SCAN's, and its conduction-band bottom 0.04 eV above r²SCAN's, whose gap is 0.17 eV with the supercell's settings. These values leave out spin–orbit coupling, which narrows the ground state's gap by 0.12 eV. Unless it is said below, a deep level stays put while those edges move, so its depth changes by that edge's shift.", "The level (+1/0) is shallow: no deeper state of its electron was found by a search that began in PBEsol, and a hydrogen-like model with a calculated band mass of 0.6 free-electron masses binds it by roughly 0.021 eV.", "At a charge of +1, it has 4 Pd at 2.85 Å and 6 Y at 3.36 Å, where Bi had 4 Pd at 2.90 Å and 6 Y at 3.34 Å.", "This method can miss carriers that trap themselves on low-spin Co in its oxides, so it may miss one on Pd here, and a shallow level may in truth be deep. At a charge of −1 the extra electrons spread widely from each of the search's usual starting structures that settled in PBEsol, whose conduction band lies too low. So four distorted starting structures were relaxed again at a k-point where that band lies 0.57 eV higher. None gave a settled structure with those electrons localised in the gap. A DX centre isn't ruled out."]}, "run_times": {"this_property": ["Our DFT code, r²SCAN single point (3 atoms, 5×5×5 k-mesh): 5 s on 4 vCPUs (AMD EPYC).", "Our DFT code, HSE06 single point with band energies, 4 runs (3 atoms, 6×6×6 k-mesh): from 14 s (bands at 1 k-point) to 19 s (bands at 2 k-points) on 16 vCPUs (AMD EPYC), summing to 68 s.", "Our DFT code, r²SCAN single point with band energies (3 atoms, 6×6×6 k-mesh, bands at 4 k-points): 6 s on 4 vCPUs (AMD EPYC).", "Our DFT code, r²SCAN DFPT permittivity and Born charges with their ground state (3 atoms, 5×5×5 k-mesh): 35 s on 4 vCPUs (AMD EPYC).", "Our DFT code, r²SCAN DFPT Γ-point phonons with their ground state (3 atoms, 5×5×5 k-mesh): 47 s on 4 vCPUs (AMD EPYC).", "pydefect, finite-size charge corrections, 7 runs: 2 to 3 s each on 4 vCPUs (Intel Xeon), summing to 18 s.", "Its runs, timed or not, include those on the perfect crystal, and any on an element, but not those behind its hull of competing phases."]}}